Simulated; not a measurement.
{"formula": "CsV(SO4)2", "space_group": "P-3", "property": "surface energy and band edges", "of": {"face": "(1 0 -1 0)", "termination": "O, with SO at 1.29 Å beneath it as cut"}, "method": {"name": "r²SCAN+U (U = 1 eV on V) on a slab, with HSE06 for the band edges that are marked so", "program": "dft", "known_error": "Magnets with a gap are untested, and on ten faces of other crystals ionisation energies were on average 0.8 eV too low in r²SCAN and 0.4 eV off in HSE06, and up to 1.7 and 1.1 too low. No slab in those tests had a U."}, "notes": ["The slab was started in the crystal's magnetic order, and no other was tried at the face.", "The band edges are the crystal's own, and leave out the face's states in the gap.", "The moments are sizes, for each element's outermost atoms, however deep those lie. Each is within a sphere whose radius is about 0.4 of its atom's shortest bond, so a change in that bond at the face changes the value by that alone.", "The cut isn't flat, but goes round some atoms.", "The cut breaks 9.2 Cs–O (3.11 to 3.63 Å) and 4.6 V–O (2.01 Å) bonds per nm², for the two new faces together.", "The slab is bare and stoichiometric. A learned potential (PET-OMat) chose its cut and starting positions, from which r²SCAN+U relaxed it, with its middle held. A reconstruction may have been missed.", "The remaining notes are on the crystal's structure and ground state.", "In our tests on oxides, the gap in r²SCAN with a U missed measured ones by 0.5 eV on average, and was about as often too wide as too narrow.", "r²SCAN+U can choose the wrong magnetic order, or give one to a crystal that really has none."], "caution": "Some of these results are doubtful; see the notes after them.", "structure": {"cell": {"a": 4.898, "c": 8.845}, "sites": [["Cs", "1a", 0, 0, 0], ["V", "1b", 0, 0, 0.5], ["S", "2d", "1/3", "2/3", 0.3102], ["O", "2d", "1/3", "2/3", 0.1459], ["O", "6g", 0.0713, 0.3614, 0.3666]], "relaxed_in": "r²SCAN+U (U = 1 eV on V)", "starting_structure": "a calculated one from the Materials Project", "slab": {"atoms": 60, "thickness_A": 21.2, "surface_cell": {"a": 4.9, "b": 8.84, "gamma": 90.0}}}, "values": {"surface_energy_J_per_m2": 0.38, "ionisation_energy_eV": 6.75, "electron_affinity_eV": 5.18, "ionisation_energy_hse06_eV": 7.76, "electron_affinity_hse06_eV": 4.53, "gap_at_face_eV": 1.4, "filled_surface_states_above_valence_top_eV": 0.16, "tensile_surface_stress_averaged_over_directions_N_per_m": 0.8, "outer_atoms_move_out_from_slab_middle_A": {"O": -1.14}, "moment_within_spheres_of_topmost_atoms_μB": {"V": 1.55}, "their_moment_within_spheres_in_the_crystal_μB": {"V": 1.58}}, "ground_state": {"method": "r²SCAN+U", "program": "dft", "energy_above_hull_meV_per_atom": 0, "magnetic_order": "ferromagnetic", "kind_of_order_is_decided_in_this_method": false}, "notes_on_the_results": {"notes": ["Relaxing moves O atoms by up to 1.5 Å, so the values are of a face that has rearranged, and may no longer end as it was cut.", "In HSE06 the crystal and the slab may have their open shells in different states, so its band edges are less sure.", "In the slab's middle, the orbitals that have a U started from the crystal's own filling. Near its faces they went on from a thinner slab's, which had started from that too. The free atoms were slightly shaken. Some or all of the outer V ions ended in another filling than the crystal's. The outer ions' other fillings weren't searched, and one may lie lower.", "The remaining notes are on the crystal's structure and ground state.", "The magnetic order is undecided, since the lowest states are too close to rank with confidence."]}, "run_times": {"this_property": ["The learned potential PET-OMat, first guess at the structure, which DFT may not use (12 atoms): 11 s on 4 vCPUs (AMD EPYC).", "The learned potential PET-OMat, screening and relaxations of candidate slabs, 4 runs: from 2.4 min (at most 96 atoms, 1 face) to 8.4 min (at most 96 atoms, 12 faces) on 16 vCPUs (AMD EPYC), summing to 20 min.", "r²SCAN+U relaxation in a fixed cell, 8 runs (spin-polarised): from 24 s (12 atoms, 90 k-points, 6 steps) to 6.6 min (72 atoms, 4 k-points, cell with vacuum, 16 steps) on 16 vCPUs (AMD EPYC), summing to 17 min.", "r²SCAN+U single point, 9 runs (spin-polarised): from 11 s (24 atoms, 42 k-points) to 91 s (60 atoms, 15 k-points, cell with vacuum) on 16 vCPUs (AMD EPYC), summing to 6.8 min.", "r²SCAN+U single point (12 atoms, 90 k-points, spin-polarised): 24 s on 4 vCPUs (AMD EPYC).", "r²SCAN+U single point with band energies, 2 runs (15 k-points, bands at 29 k-points, spin-polarised, cell with vacuum): 2.8 min (60 atoms) and 3.6 min (72 atoms) on 16 vCPUs (AMD EPYC).", "r²SCAN+U single point with band energies (12 atoms, 48 k-points, bands at 1 k-point, spin-polarised): 10 s on 4 vCPUs (AMD EPYC).", "HSE06 single point with band energies (12 atoms, 48 k-points, bands at 1 k-point, spin-polarised): 17 s on 16 vCPUs (AMD EPYC).", "HSE06 single point, 2 runs (6 k-points, spin-polarised, cell with vacuum): 25 min (36 atoms) and 64 min (48 atoms) on 16 vCPUs (AMD EPYC).", "Together these used 37 vCPU-hours.", "These runs were for 3 cuts of its faces together."]}}